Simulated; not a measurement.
{"formula": "NiPdSe3", "space_group": "P2_1/m", "property": "relaxed structure and formation energy", "method": {"name": "r²SCAN", "program": "dft", "known_error": "On compounds other than oxides and halides in our tests, it missed measured formation enthalpies by 0.06 eV per atom and volumes by 1.6% on average. Its competing phases and elements may have used any of our builds. Put on one zero, their energies agreed within 0.13 meV per atom in nine of ten, but about one magnetic run in fifty ended in another state."}, "notes": ["A learned potential took the relaxation's first steps, and DFT finished it. No distortion of lower symmetry was looked for, except any that an order of spins or orbitals brings, so the crystal may be unstable against one.", "The hull is built from a list of measured and predicted phases of these elements, in the same method. Most of those were relaxed by a learned potential and then loosely by DFT, which in a few left the potential's cell as it was.", "In our tests the cohesive energies of 22 transition metals missed by 0.4 eV per atom on average, and a compound carries its elements' errors in proportion.", "The states at the Fermi level are averaged over about 0.1 eV.", "A label such as Se1 counts that element's sites, in the structure's order.", "The formation energy is relative to ferromagnetic fcc Ni, fcc Pd (ferromagnetic in r²SCAN, unlike the real metal; the moments lower that metal by about 10 meV per Pd atom) and trigonal Se.", "Our list of phases has no other structure of this formula, so none was compared."], "values": {"formation_energy_eV_per_atom": -0.23, "energy_above_hull_meV_per_atom": 124, "cohesive_energy_eV_per_atom": 3.5, "band_gap_eV": 0.0, "states_at_fermi_level_per_eV_per_atom": 0.41, "unenhanced_sommerfeld_coefficient_mJ_per_K2_per_mol_of_atoms": 0.96, "density_g_per_cm3": 6.47, "volume_Å3_per_atom": 20.62, "magnetic_order": "none", "dimensions_of_bonding": 3, "is_polar": false, "nearest_neighbours_Å": {"Ni–Se": 2.34, "Pd–Se": 2.47}, "neighbours": {"Ni": "5 Se (2 at 2.34, 2 at 2.35 and 1 at 2.49 Å) and 2 Ni at 2.81 Å", "Pd": "6 Se (4 at 2.47 to 2.50 and 2 at 2.89 to 3.19 Å) [2 more Se at 3.62 Å]", "Se1": "1 Ni at 2.35 Å and 3 Pd (2 at 2.50 and 1 at 2.89 Å)", "Se2": "3 Ni (2 at 2.34 and 1 at 2.35 Å), 1 Se at 2.55 Å and 1 Pd at 3.19 Å", "Se3": "2 Pd at 2.47 Å, 1 Ni at 2.49 Å and 1 Se at 2.55 Å"}, "shortest_distances_of_other_pairs_Å": {"Pd–Pd": 3.67, "Ni–Pd": 3.97}, "lowest_mixture_of_other_formulas": [{"formula": "Ni3Se4", "space_group": "Fd-3m", "share_of_atoms": 0.467, "formation_energy_eV_per_atom": -0.368, "structure_is_from": "the Materials Project"}, {"formula": "PdSe2", "space_group": "Pbca", "share_of_atoms": 0.4, "formation_energy_eV_per_atom": -0.325, "structure_is_from": "the Materials Project"}, {"formula": "PdSe", "space_group": "P4_2/m", "share_of_atoms": 0.133, "formation_energy_eV_per_atom": -0.389, "structure_is_from": "the Materials Project"}], "energy_above_that_mixture_meV_per_atom": 124}, "structure": {"cell": {"a": 6.747, "b": 3.668, "c": 8.454, "beta": 99.68}, "sites": [["Ni", "2e", 0.0937, 0.25, 0.115], ["Pd", "2e", 0.4034, 0.25, 0.6856], ["Se", "2e", 0.352, 0.25, 0.339], ["Se", "2e", 0.7557, 0.25, 0.9883], ["Se", "2e", 0.8371, 0.25, 0.2942]], "relaxed_in": "r²SCAN", "before_relaxation": {"source": "a calculated one from the Alexandria database", "space_group": "P2_1/m", "cell": {"a": 6.734, "b": 3.75, "c": 8.528, "beta": 100.55}, "sites": [["Ni", "2e", 0.0902, 0.25, 0.1103], ["Pd", "2e", 0.4123, 0.25, 0.684], ["Se", "2e", 0.3447, 0.25, 0.346], ["Se", "2e", 0.747, 0.25, 0.976], ["Se", "2e", 0.8214, 0.25, 0.2825]]}}, "notes_on_the_results": {"notes": ["Through its 5 Se, Ni shares edges with 2 Ni and 2 Pd, and corners with 2 Ni (Ni–Se–Ni 103°) and 4 Pd. Through its 6 Se, Pd shares edges with 2 Ni and 4 Pd, and corners with 4 Ni.", "No lower state came from starting with parallel or opposed spins. The first, coarse run had moments, which died in the relaxation."]}, "run_times": {"relaxation_and_ground_state": ["The learned potential PET-OMat, first guess at the structure, which DFT may not use (10 atoms): 7 s on 4 vCPUs (AMD EPYC).", "r²SCAN single point, 5 runs (10 atoms): from 9 s (168 k-points, light settings) to 11 s (48 k-points, spin-polarised) on 4 vCPUs (AMD EPYC), summing to 49 s.", "r²SCAN single point, 9 runs: from 6 s (10 atoms, 168 k-points, spin-polarised, light settings) to 45 s (20 atoms, 90 k-points, spin-polarised, light settings) on 16 vCPUs, summing to 2.4 min.", "r²SCAN relaxation, 2 runs (10 atoms, 200 k-points, spin-polarised, 7 steps): 20 to 26 s each on 16 vCPUs (AMD EPYC).", "r²SCAN single point with band energies (10 atoms, 210 k-points, bands at 274 k-points): 32 s on 16 vCPUs (Intel Xeon).", "Together these used 63 vCPU-minutes."]}}